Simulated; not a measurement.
{"formula": "ZrCl2", "space_group": "P-1", "property": "magnetic ground state among collinear orders", "method": {"name": "r²SCAN+rVV10", "program": "dft", "known_error": "On insulators without a U in our tests, it told rightly whether a magnet has a net moment or is an antiferromagnet in 124 of 135, missed measured ordered moments by 0.4 μB on average, and gave an order to 9 of 22 that really have none. Its competing phases and elements may have used any of our builds. Put on one zero, their energies agreed within 0.13 meV per atom in nine of ten, but about one magnetic run in fifty ended in another state."}, "notes": ["The moments are spins alone, and a site's is that within a sphere whose radius is about 0.4 of its atom's shortest bond.", "A label such as Zr1 counts that element's sites, in the structure's order.", "The crystal lies 77 meV per atom above another structure of this formula, a measured one (COD 1530902) in space group R3m."], "caution": "Some of these results are doubtful; see the notes after them.", "structure": {"cell": {"a": 7.891, "b": 8.072, "c": 8.145, "alpha": 107.72, "beta": 107.89, "gamma": 107.04}, "sites": [["Zr", "2i", 0.0358, 0.1108, 0.3145], ["Zr", "2i", 0.1091, 0.3173, 0.0375], ["Zr", "2i", 0.2796, 0.0323, 0.0955], ["Cl", "2i", 0.0794, 0.2283, 0.6873], ["Cl", "2i", 0.15, 0.4617, 0.3783], ["Cl", "2i", 0.2361, 0.6938, 0.0826], ["Cl", "2i", 0.3172, 0.9246, 0.7797], ["Cl", "2i", 0.3803, 0.1497, 0.4525], ["Cl", "2i", 0.4604, 0.3764, 0.1519]], "relaxed_in": "r²SCAN+rVV10", "starting_structure": "a calculated one from the Materials Project"}, "values": {"magnetic_order": "antiferromagnetic", "kind_of_order_is_decided_in_this_method": false, "net_moment_μB_per_formula_unit": 0.0, "site_moments_μB": {"Zr1": [0.13, -0.13], "Zr2": [0.17, -0.17]}, "list_of_orders": [{"order": "parallel spins (0.1 μB on Zr)", "energy_meV_per_magnetic_atom": 0}, {"order": "spins opposed in 2/3 of the Zr–Zr pairs at 3.11 Å, 1/3 at 3.21 Å and 2/3 at 5.40 Å", "energy_meV_per_magnetic_atom": 12.7}, {"order": "no moments", "energy_meV_per_magnetic_atom": 66}]}, "ground_state": {"method": "r²SCAN+rVV10", "program": "dft", "energy_above_hull_meV_per_atom": 77}, "notes_on_the_results": {"notes": ["As its structure relaxed, its spins took another pattern, or gathered on other atoms, than in any order that was first compared. In most such crystals with a gap, another of our runs found a state with parallel spins that lay nearly as low, or lower. So its lead over parallel spins may not measure their coupling, and the kind of order isn't decided.", "By their coarse meshes of k-points, the list's energies can be several meV off.", "The crystal's relaxation began in space group R-3 with 18 atoms in the primitive cell, and didn't keep that symmetry.", "Spins are parallel out to 3.28 Å, and opposed in all of the Zr1–Zr2 pairs at 3.33 Å and in all of the Zr2–Zr2 pairs at 3.93 Å. The spins form alternating (1 1 −1) layers, 1.1 to 1.6 Å apart. The pairs that Cl bridges at over 140° are Zr–Cl–Zr at 5.40 Å (176°), all parallel.", "This is the lowest state found from 12 collinear starts. The list's distances and energies, per magnetic atom, are from rougher runs with fewer k-points, on the structure relaxed from parallel spins. The order that ends lowest has none at 3.11 Å, all at 3.21 Å and none at 5.40 Å opposed. With the two compared states relaxed and with the full k-points, this state lies 43 meV per magnetic atom below parallel spins. In the list, the states at 0 and +66 are metals. The atoms that count as magnetic here are 2/3 of the Zr.", "This order ends lower than any in the list, after a relaxation that strains the crystal by up to 1.9% and shifts atoms by up to 0.19 Å.", "Where a spin is spread over several atoms, as here, the gap in r²SCAN+rVV10 was typically about half of HSE06's in our tests."]}}